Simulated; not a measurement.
{"formula": "Ag2Mg(SeO3)2", "space_group": "C2/m", "property": "Bader charges", "method": {"name": "r²SCAN, with Bader's analysis of the density", "program": "our DFT code", "known_error": "In our tests on over 100 crystals, our DFT code's and VASP's mean charges of an element differed by 0.01 e in the median, and by about 0.3 e at most, in perchlorates, where our DFT code's match a calculation with all the electrons."}, "notes": ["A Bader charge is not an oxidation state: in a salt it's usually smaller, and in an alloy it also counts how the atoms share the space.", "Our own script averages the atoms' charges, and gives any maximum of the density on a bond between two like atoms of a non-metal or metalloid to those atoms.", "The remaining notes are on the crystal's structure and ground state.", "r²SCAN puts Cu's and Ag's filled d levels too high, so such a compound's gap is typically 0.8 to 1.5 eV too narrow, and can close."], "values": {"mean_charges_e": {"Ag": 0.68, "Mg": 1.78, "Se": 1.97, "O": -1.18}, "mean_basin_volumes_Å3": {"Ag": 17.2, "Mg": 4.8, "Se": 13.1, "O": 13.0}}, "structure": {"cell": {"a": 8.417, "b": 5.568, "c": 6.634, "beta": 112.99}, "sites": [["Ag", "4i", 0.1791, 0, 0.6004], ["Mg", "2a", 0, 0, 0], ["Se", "4i", 0.4137, 0, 0.248], ["O", "4i", 0.2497, 0, 0.0043], ["O", "8j", 0.0478, 0.2628, 0.2495]], "relaxed_in": "r²SCAN", "starting_structure": "a calculated one from the Alexandria database"}, "ground_state": {"method": "r²SCAN", "program": "our DFT code", "energy_above_hull_meV_per_atom": 78, "magnetic_order": "none"}, "run_times": {"this_property": ["Our DFT code, r²SCAN single point with Bader charges (11 atoms, 297 k-points): 21 s on 4 vCPUs (AMD EPYC)."]}}